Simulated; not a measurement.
{"formula": "RbBaPaO4", "space_group": "I4mm", "property": "effective masses", "method": {"name": "r²SCAN without spin–orbit coupling or phonons, as the bare bands' conductivity masses, averaged over each edge's carriers at 300 K", "program": "The DFT code and BoltzTraP2 26.3.1"}, "notes": ["A carrier's mass is the harmonic mean over directions.", "The distance to the next band is the least at one k-point, among the states within 0.1 eV of the edge.", "A density-of-states mass gives the effective density of states at 300 K, and can lie under the conductivity mass where a band isn't parabolic.", "Values are capped at 50 mₑ. A heavier mass is only rough, and the interpolation's noise can make it far too light.", "In reality an actinide's 5f bands are much changed by spin–orbit coupling and by correlation, which are left out, so the figures for any edge that is made of them are only a rough guide.", "Coordinates of k are in the reciprocal axes of the conventional cell.", "The remaining notes are on the crystal's structure and ground state.", "Few compounds of Pa have been made, so a missing competing phase is likelier than usual.", "Where empty 5f levels set the gap, that in r²SCAN can be far narrower than a hybrid functional's, and we haven't tested it against measurement.", "With spin–orbit coupling a gap in r²SCAN is usually too narrow, so it needn't be nearer the real one than the gap without."], "caution": "Some of these results are doubtful; see the notes after them.", "values": {"electron_mass_mₑ": 36, "electron_masses_by_direction_mₑ": {"in the ab plane": 28, "along c": "over 50"}, "electron_density_of_states_mass_mₑ": 29, "effective_density_of_conduction_states_at_300_K_per_cm3": 3.9e+21, "conduction_bottom_at": "zone-boundary point k = (0, 0, 1)", "distance_to_the_next_conduction_band_eV": 0.22, "hole_mass_mₑ": 4.3, "hole_masses_by_direction_mₑ": {"in the ab plane": 6.7, "along c": 2.5}, "hole_density_of_states_mass_mₑ": 6.1, "effective_density_of_valence_states_at_300_K_per_cm3": 3.8e+20, "valence_top_at": "zone-boundary point k = (0, 0, 1)", "distance_to_the_next_valence_band_eV": 0.19}, "structure": {"cell": {"a": 4.439, "c": 13.6}, "sites": [["Rb", "2a", 0, 0, 0], ["Ba", "2a", 0, 0, 0.3008], ["Pa", "2a", 0, 0, 0.6467], ["O", "2a", 0, 0, 0.493], ["O", "2a", 0, 0, 0.8007], ["O", "4b", 0, 0.5, 0.1606]], "relaxed_in": "r²SCAN", "starting_structure": "a calculated one from the Alexandria database"}, "ground_state": {"method": "r²SCAN", "program": "dft", "energy_above_hull_meV_per_atom": 6, "magnetic_order": "none"}, "notes_on_the_results": {"notes": ["Electrons, whose edge lies at the zone-boundary point k = (0, 0, 1): 27.5 mₑ in the ab plane and 94 along c, with a harmonic mean of 36.0. Their density-of-states mass, with all bands and valleys, is 28.8 mₑ. At the edge's own wavevector, the next band lies 0.60 eV higher. Among the states within 0.1 eV of the edge, that vertical distance falls to about 0.22 eV."], "on_the_method": {"known_error": "We have no test on bands as narrow as its electrons' and holes', whose masses depend strongly on the functional, and whose real carriers often hop as small polarons."}}, "run_times": {"this_property": ["r²SCAN single point with band energies, 4 runs (7 atoms, 75 k-points): from 9 s (bands at 1 k-point) to 47 s (bands at 182 k-points) on 4 vCPUs (Intel Xeon), summing to 96 s.", "r²SCAN single point with band energies, 2 runs (7 atoms, 75 k-points, bands at 320 k-points): 9 s each on 16 vCPUs (AMD EPYC).", "BoltzTraP2, band interpolation and Boltzmann transport (7 atoms, 7 bands, 256 irreducible k-points): 8 s on 4 vCPUs (AMD EPYC).", "Together these used 12 vCPU-minutes."]}}